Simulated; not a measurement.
{"formula": "YTiFe4", "space_group": "F-43m", "property": "magnetic ground state among collinear orders", "method": {"name": "r²SCAN", "program": "dft", "known_error": "On metals of V to Ni other than oxides and halides in our tests, it told rightly whether a magnet has a net moment or is an antiferromagnet in 82 of 96, made strong magnets' net moments 14% too large on average, and gave moments to 13 of 22 that have no magnetic order. Its competing phases and elements may have used any of our builds. Put on one zero, their energies agreed within 0.13 meV per atom in nine of ten, but about one magnetic run in fifty ended in another state."}, "notes": ["The moments are spins alone, and a site's is that within a sphere whose radius is about 0.4 of its atom's shortest bond.", "Moments that are too large can reverse the polarisation's sign, as they do in iron.", "r²SCAN puts the magnetic metals Cr, Fe and Co too low in energy beside many of their compounds, so one that has been made can seem unstable, most of all where that element is among its competing phases.", "In our tests r²SCAN made most magnetic metals' net moments too large, a few by over half. A weak moment can be several times too large, and even a large one may not be real."], "caution": "Some of these results are doubtful; see the notes after them.", "structure": {"cell": {"a": 7.125}, "sites": [["Y", "4a", 0, 0, 0], ["Ti", "4c", 0.25, 0.25, 0.25], ["Fe", "16e", 0.6248, 0.6248, 0.6248]], "relaxed_in": "r²SCAN", "starting_structure": "a calculated one from the Alexandria database"}, "values": {"magnetic_order": "ferrimagnetic", "kind_of_order_is_decided_in_this_method": true, "net_moment_μB_per_formula_unit": 6.91, "magnetisation_T": 0.89, "site_moments_μB": {"Y": -0.43, "Ti": -1.6, "Fe": 2.62}, "spin_polarisation_at_fermi_level_percent": -30, "list_of_orders": [{"order": "the ground state's order (spins opposed in none of the Fe–Fe pairs at 2.52 Å and all of the Fe–Ti pairs at 2.95 Å)", "energy_meV_per_magnetic_atom": 0}, {"order": "spins opposed in 1/4 of the Fe–Fe pairs at 2.52 Å and 3/4 of the Fe–Ti pairs at 2.95 Å (0.9 μB on Ti)", "energy_meV_per_magnetic_atom": 184}, {"order": "spins opposed in 1/3 of the Fe–Fe pairs at 2.52 Å and 2/3 of the Fe–Ti pairs at 2.95 Å (0.9 μB on Ti)", "energy_meV_per_magnetic_atom": 231}]}, "ground_state": {"method": "r²SCAN", "program": "dft", "energy_above_hull_meV_per_atom": 37}, "notes_on_the_results": {"notes": ["By their coarse meshes of k-points, the list's energies can be several meV off.", "The polarisation is averaged over about 0.1 eV, and is negative since it favours the minority spin.", "Spins are parallel out to 2.52 Å, and opposed in all of the Fe–Ti pairs at 2.95 Å.", "This is the lowest state found from 13 collinear starts. The list's distances and energies, per Ti or Fe atom, are from rougher runs with fewer k-points, on the structure relaxed from parallel spins. Some spins of a parallel start turned over by themselves, so there is no relaxed parallel state to compare with. The list leaves out further states, from +236 up."]}}